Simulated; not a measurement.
{"formula": "W2O2(PO4)(P2O7)", "space_group": "P2_1/c", "property": "Bader charges", "method": {"name": "r²SCAN+U (U = 3 eV on W), with Bader's analysis of the density", "program": "our DFT code", "known_error": "In our tests on over 100 crystals, our DFT code's and VASP's mean charges of an element differed by 0.01 e in the median, and by about 0.3 e at most, in perchlorates, where our DFT code's match a calculation with all the electrons."}, "notes": ["Sites are numbered by element in the order of the structure's list, and are given only where an element's atoms differ by 0.05 e or more.", "A Bader charge is not an oxidation state: in a salt it's usually smaller, and in an alloy it also counts how the atoms share the space.", "Our own script averages the atoms' charges, and gives any maximum of the density on a bond between two like atoms of a non-metal or metalloid to those atoms.", "The values leave out spin–orbit coupling.", "The remaining notes are on the crystal's structure and ground state.", "The gap in r²SCAN+U may be too narrow, but a U on Mo or W can also open a gap in a crystal that is really a metal.", "The magnetic orders were compared without spin–orbit coupling, which is strong on W, and can change which is lowest.", "r²SCAN+U can choose the wrong magnetic order, or give one to a crystal that really has none.", "A U can give moments to a compound with one d electron that really has none, as it does the metal SrVO₃, and VO₂, whose ions really pair."], "values": {"mean_charges_e": {"W": 3.06, "P": 3.91, "O": -1.37}, "charges_of_unlike_sites_e": {"W1": 2.88, "W2": 3.24, "O1": -1.47, "O2": -1.47, "O3": -1.49, "O4": -1.52, "O5": -1.48, "O6": -1.39, "O7": -0.85, "O8": -1.59, "O9": -1.52, "O10": -1.42, "O11": -1.44, "O12": -1.42, "O13": -0.77}, "mean_basin_volumes_Å3": {"W": 9.6, "P": 2.8, "O": 16.3}}, "structure": {"cell": {"a": 9.817, "b": 18.874, "c": 6.346, "beta": 107.18}, "sites": [["W", "4e", 0.0652, 0.1629, 0.3912], ["W", "4e", 0.3861, 0.6273, 0.8165], ["P", "4e", 0.0391, 0.6737, 0.6555], ["P", "4e", 0.2995, 0.5901, 0.2697], ["P", "4e", 0.3081, 0.0346, 0.5132], ["O", "4e", 0.0401, 0.1476, 0.6881], ["O", "4e", 0.0459, 0.1494, 0.0725], ["O", "4e", 0.0734, 0.7475, 0.1736], ["O", "4e", 0.1453, 0.6067, 0.2113], ["O", "4e", 0.1606, 0.0652, 0.4339], ["O", "4e", 0.185, 0.6332, 0.7166], ["O", "4e", 0.2121, 0.2138, 0.4622], ["O", "4e", 0.3224, 0.5076, 0.2387], ["O", "4e", 0.3446, 0.5152, 0.8534], ["O", "4e", 0.3778, 0.6279, 0.1232], ["O", "4e", 0.3819, 0.6038, 0.5124], ["O", "4e", 0.4178, 0.0948, 0.587], ["O", "4e", 0.4233, 0.7141, 0.8144]], "relaxed_in": "r²SCAN+U (U = 3 eV on W)", "starting_structure": "a calculated one from the Materials Project"}, "ground_state": {"method": "r²SCAN+U", "program": "our DFT code", "energy_above_hull_meV_per_atom": 4, "magnetic_order": "antiferromagnetic"}, "notes_on_the_results": {"notes": ["The basins leave out 15% of the cell, where the density is under 0.001 electrons per bohr³."]}, "run_times": {"this_property": ["Our DFT code, r²SCAN+U single point with Bader charges (72 atoms, 48 k-points, spin-polarised): 16 min on 16 vCPUs (Intel Xeon)."]}}